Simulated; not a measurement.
{"property": "capture of carriers at a defect's level", "host": "β-Ga₂O₃", "formula": "Ga2O3", "space_group": "C2/m", "defect": "N on a site of O next to S on a site of O", "symbol": "N_O–S_O", "level": "(0/-1)", "lies_on": "site 1 of O's 3 kinds (3 Ga at a mean 1.91 Å in the crystal) and site 2 of O's 3 kinds (4 Ga at a mean 2.01 Å in the crystal)", "method": "Every value is calculated by DFT, and not measured, in our plane-wave PAW DFT code. Each is under its method's name: the screened hybrid HSE06; DD-r²SCAN, which is r²SCAN with a share of 1/ε∞ = 0.265 of unscreened exact exchange; the middle-range hybrid HISS; or plain r²SCAN, whose gap is too narrow. The cell has 170 sites, on r²SCAN's lattice, with one mean-value k-point and smooth cutoffs centred on 510 eV (HSE06 and HISS) and 540 eV (DD-r²SCAN and r²SCAN). Each charge's start came from a search of many sites, shapes and spins in r²SCAN and HSE06, on an earlier build. HSE06 relaxed those starts. To find two states that a downhill path joins, one charge's structure is then given the other charge and relaxed. Each method relaxed both states at those spins, and followed each along the line through the minima, with closed shells kept unpolarised. Lower electronic states were searched for at both minima's structures, and not at the other points. The points take a looser SCF tolerance than the default, which moved a test's energy by under 0.2 meV. Where the carrier leaves its orbital on the defect, the difference of the two curves is extended as a straight line. Levels have Kumagai and Oba's correction (Phys. Rev. B 89, 195205), and count from that method's own band edges. The ions beyond the cell are added, as a second vibration that a point charge displaces, to the relaxation energies, Huang–Rhys factors, light, barriers and cross-sections. Cross-sections follow Alkauskas, Yan and Van de Walle (Phys. Rev. B 90, 075202), on each method's anharmonic curves. All take HSE06's electron–phonon coupling with the bands within 26 meV of the edge, uncorrected for the cell's charge, and a point charge's Sommerfeld factor at HSE06's harmonic mean mass. That analysis is by our own code. There is no spin–orbit coupling, dispersion term, vibrational entropy or narrowing of the gap by vibrations.", "lab_check": {"result": "This kind missed most of the marks that were set before it was compared with measurements. Only its levels passed. The figures are HSE06's, mostly for Si, Ge and GaN, and no gate oxide or silicon nitride was checked.", "levels": "Passed in HSE06 and DD-r²SCAN, and missed in the other two. 55 of 57 were found, and missed by 0.13 eV on average (10% of the gap), and by up to 0.67. DD-r²SCAN's missed by 0.13, HISS's by 0.18 and r²SCAN's by 0.28. Differences within a host missed by 0.14 eV, which is 90% of their mean size, though those over 0.2 eV had the right sign in 93% of pairs. The only three in oxides (Ga₂O₃ and ZnO) were all about 0.4 eV too shallow (34 to 71% of their depth). HSE06's gaps of GaN and AlN are 8% too narrow, and the other hybrids' 5 to 16% too wide. Oxides' gaps may be further off.", "relaxation_energies": "Missed. 20 were too large by 0.17 eV on average (53% of the measured mean), as an offset and not a factor, and the other hybrids' were larger still. In GaN about 0.07 eV of that comes from how the measured ones are defined. Changes within a host were good to 28%, and those over 0.1 eV had the right sign in 96% of pairs. Ten phonon energies were 37% too low, largely as they leave out the ions beyond the cell.", "light": "Missed. All 16 energies were too low, by 0.45 eV on average (17%; DD-r²SCAN's missed by 12% and HISS's by 11%) and by up to 1.3 in ZnO, though changes over 0.2 eV within a host all had the right sign. Ten widths in GaN were within 11% on average, but their order was unreliable.", "cross_sections": "Missed badly. 30 of 44 got a value. The 16 that release under three times their relaxation energy were off by a median factor of 10, and by up to 10⁵. The other 14 were off by a median factor of about 6,000, and by up to 10¹⁰ or more, nearly all too low, as were all 7 at attractive centres.", "barriers": "Missed. The cross-sections' own had a value for only 11, which missed by 0.02 eV on average, or as much as their size. Of the 16 classical barriers on the curves, 8 were under 0.1 eV, and the rest were 0.12 to 2.3 eV. So a high barrier or a small cross-section here doesn't show that the real capture is slow."}, "known_error": "A random sample, of 69 levels of 25 defects, was repeated in HSE06 in a cell about twice as large, at one k-point. In gaps over 2 eV the levels moved by 0.3% of the gap on average, the relaxation energies by 1.5% of their mean and the barriers by 5% of theirs. In narrower gaps those were 1.3%, 7% and 27%, the last mostly in a few cases. Cross-sections typically moved under twofold, but at worst by over 10⁵ (in Ge). By the later, fuller set of those repeats, about one in nine distances between the minima, and one in seven Huang–Rhys factors, moved by 10% or more. Searching 26 crossings in all coordinates changed their barriers by about 20% of their mean, and lowered 5 by over 0.1 eV. In a small cell, VASP's HSE06 repeated 172 sums of the two relaxation energies to 0.3% of their mean in the wider gaps, and to 0.5% in the narrower. In one more it ended in another electronic state, and was 55% higher. A barrier that rests on an extended curve is rough. Searching 61 defects again, with three times the random moves, found a lower state at 7 of their 183 stable charges (4%).", "definitions": "Q is the mass-weighted distance along the straight line from the higher charge's minimum (x = 0) to the lower's (x = 1). A charge's relaxation energy is its energy at the other's structure above its own minimum. Its phonon energy is from the cell's curvature along Q about that minimum, and its Huang–Rhys factor counts the phonons in its relaxation. A barrier on the curves is the least classical energy at which the two states meet, with the carrier at its band's edge. Tunnelling or a crossing off the line can make a real activation energy far lower, and a repulsive centre's field adds to it. Marcus's is (released − λ)²/4λ, for the mean relaxation energy λ, where the two are within twofold. A capture is inverted if it releases more than the final charge's relaxation energy. Light's energies are vertical ones, between the level and that band's edge. They're given where they lie in the gap and both charges keep the carrier on the defect, and don't show that it glows. A width is at half height, for a Gaussian. It takes one vibration along the line for all those in the cell, and so is narrower than they would give wherever soft and stiff ones both take part. A cross-section is for direct capture by many phonons alone, into one final structure, and is the coefficient over √(3kT/m), with the density-of-states mass. It leaves out capture through excited or hydrogen-like states, other vibrations, Auger capture and light, so a real one can be far larger. The carrier is taken to be in its band, though many oxides trap holes by themselves. A host's atom between the sites, with an empty site beside it, has sometimes just swung aside by about 1 Å, with its bonds whole. A small v is a vacancy.", "notes_with_values_in_HSE06_unless_they_name_another_method": ["In this host HSE06 traps a hole with no defect, about 0.24 eV from its band's edge. So a defect binds one only by as much as its level is deeper than that.", "Some of these results are doubtful; see the notes after them."], "band_gap_eV": {"HSE06": 4.21, "DD-r²SCAN": 5.54, "HISS": 5.39, "r²SCAN": 3.02}, "level_above_valence_band_eV": {"HSE06": 1.85, "DD-r²SCAN": 2.56, "HISS": 2.4, "r²SCAN": 1.16}, "distance_between_the_minima_u½Å": {"HSE06": 2.21, "DD-r²SCAN": 2.53, "HISS": 2.61, "r²SCAN": 1.98}, "longest_move_of_an_atom_Å": {"HSE06": 0.11, "DD-r²SCAN": 0.14, "HISS": 0.14, "r²SCAN": 0.09}, "part_of_each_relaxation_energy_from_ions_beyond_the_cell_eV": 0.3, "states": [{"charge": 0, "net_spin_μB": 1, "structure_in_HSE06": "One N lies on a 4-fold site of O, with 4 Ga at 1.91 to 2.04 Å. One S lies 0.43 Å from a 3-fold site of O, with 3 Ga at 2.22 to 2.33 Å, 1 N at 2.74 Å and 4 O at 2.81 to 2.85 Å. Those two atoms are 2.74 Å apart.", "relaxation_energy_eV": {"HSE06": 0.8, "DD-r²SCAN": 0.9, "HISS": 0.92, "r²SCAN": 0.69}, "phonon_energy_meV": {"HSE06": 30, "DD-r²SCAN": 29, "HISS": 29, "r²SCAN": 29}, "Huang_Rhys_factor": {"HSE06": 21.0, "DD-r²SCAN": 24.0, "HISS": 25.0, "r²SCAN": 17.0}}, {"charge": -1, "net_spin_μB": 0, "structure_in_HSE06": "One N lies on a 4-fold site of O, with 4 Ga at 1.85 to 1.99 Å. One S lies 0.49 Å from a 3-fold site of O, with 3 Ga at 2.16 to 2.32 Å. Those two atoms are 2.88 Å apart.", "relaxation_energy_eV": {"HSE06": 0.86, "DD-r²SCAN": 1.06, "HISS": 1.11, "r²SCAN": 0.75}, "phonon_energy_meV": {"HSE06": 31, "DD-r²SCAN": 32, "HISS": 32, "r²SCAN": 31}, "Huang_Rhys_factor": {"HSE06": 22.0, "DD-r²SCAN": 27.0, "HISS": 29.0, "r²SCAN": 18.0}}], "electron_capture": {"reaction": "N_O–S_O(0) + e⁻ → N_O–S_O(-1)", "centre": "neutral", "energy_released_eV": {"HSE06": 2.36, "DD-r²SCAN": 2.99, "HISS": 3.0, "r²SCAN": 1.86}, "Marcus's_barrier_eV": {"HSE06": 0.7, "DD-r²SCAN": 1.03, "HISS": 0.96, "r²SCAN": 0.45}, "emitted_light_eV": {"HSE06": 1.49, "DD-r²SCAN": 1.93, "HISS": 1.88, "r²SCAN": 1.11}, "its_width_at_0_K_eV": {"HSE06": 0.48, "DD-r²SCAN": 0.52, "HISS": 0.53, "r²SCAN": 0.46}, "absorbed_light_that_frees_the_carrier_eV": {"HSE06": 3.16, "DD-r²SCAN": 3.88, "HISS": 3.92, "r²SCAN": 2.55}, "direct_multiphonon_cross_section_at_300_K_cm²": {"HSE06": 8.2e-22, "DD-r²SCAN": 5.5e-24, "HISS": 2.1e-23, "r²SCAN": 8.9e-20}, "its_range_among_the_hybrids_in_decades": 2.2, "in_HSE06": {"coupling_eV_per_u½Å": 0.0082, "coupling_taken_at": "N_O–S_O(-1)", "Sommerfeld_factor_at_300_K": 1.0, "coefficient_at_300_K_cm³_per_s": 1.8e-14, "cross_section_cm²": {"150 K": 9.8e-23, "450 K": 7.1e-21}, "its_activation_energy_near_300_K_eV": 0.12}}, "hole_capture": {"reaction": "N_O–S_O(-1) + h⁺ → N_O–S_O(0)", "centre": "attractive", "energy_released_eV": {"HSE06": 1.85, "DD-r²SCAN": 2.56, "HISS": 2.4, "r²SCAN": 1.16}, "barrier_rests_on_an_extended_curve_in": "r²SCAN", "barrier_on_the_curves_eV": {"r²SCAN": 0.09}, "Marcus's_barrier_eV": {"HSE06": 0.31, "DD-r²SCAN": 0.64, "HISS": 0.47, "r²SCAN": 0.07}, "emitted_light_eV": {"HSE06": 1.05, "DD-r²SCAN": 1.66, "HISS": 1.47, "r²SCAN": 0.48}, "its_width_at_0_K_eV": {"HSE06": 0.45, "DD-r²SCAN": 0.45, "HISS": 0.45}, "absorbed_light_that_frees_the_carrier_eV": {"HSE06": 2.71, "DD-r²SCAN": 3.61, "HISS": 3.51, "r²SCAN": 1.91}, "doubts_on_the_cross_section": "An attractive centre often captures much faster through its hydrogen-like states.", "direct_multiphonon_cross_section_at_300_K_cm²": {"HSE06": 7.6e-18, "DD-r²SCAN": 1.2e-22, "HISS": 3.9e-21, "r²SCAN": 3.3e-15}, "its_range_among_the_hybrids_in_decades": 4.8, "in_HSE06": {"coupling_eV_per_u½Å": 0.0064, "coupling_taken_at": "N_O–S_O(0)", "Sommerfeld_factor_at_300_K": 28.0, "coefficient_at_300_K_cm³_per_s": 4.6e-11, "cross_section_cm²": {"150 K": 4.3e-18, "450 K": 1.9e-17}, "its_activation_energy_near_300_K_eV": 0.05}}, "agreement_between_methods": {"the_level_lies": {"in the gap's lower half": "HSE06, DD-r²SCAN, HISS and r²SCAN"}, "the_lower_barrier_on_the_curves_is": {"the hole's": "HSE06 and r²SCAN", "the electron's": "DD-r²SCAN and HISS"}, "the_electron's_capture_is": {"inverted": "HSE06, DD-r²SCAN, HISS and r²SCAN"}, "the_hole's_capture_is": {"inverted": "HSE06, DD-r²SCAN, HISS and r²SCAN"}, "range_of_λ_among_the_hybrids_as_percent_of_its_mean": 19}, "atoms_in_HSE06": {"orbital_that_takes_the_carrier": "By Löwdin's projections at x = 0.5 and one k-point, which can make like atoms differ, it has 37% on S1 (mostly p) and 33% on N1 (mostly p), and 2% on the half of the atoms that is furthest from the defect.", "bonds_and_near_distances_that_change_most_Å_from_0_to_-1": ["N1–S1 2.74 → 2.88", "O4–Ga3 1.961 → 2.029", "O2–Ga4 1.943 → 2.008", "Ga4–O3 1.960 → 2.024", "O1–Ga3 1.941 → 2.003", "Ga1–N1 1.912 → 1.849", "Ga2–N1 1.993 → 1.936"], "columns": "atom | place at x = 0, in Å from the defect's middle | move to x = 1, in Å | moments at x = 0 and 1, in μB | Bader charges likewise", "nearest_atoms": ["N1 | 0.45 0.00 -1.30 | 0.02 0.00 -0.06 | 0.38 0.00 | -1.43 -1.65", "S1 | -0.45 0.00 1.30 | -0.04 0.00 0.06 | 0.34 0.00 | -0.79 -1.04", "Ga1 | 1.84 0.00 -2.61 | -0.04 0.01 -0.03 | 0.03 0.00 | 1.91 1.89", "Ga2 | -1.40 0.00 -2.04 | 0.08 0.00 -0.06 | 0.02 0.00 | 2.00 1.98", "Ga3 | 0.37 -1.66 -0.12 | 0.00 0.11 0.00 | 0.02 0.00 | 1.92 1.91", "Ga4 | 0.36 1.67 -0.13 | 0.01 -0.11 0.00 | 0.02 0.00 | 1.92 1.91", "Ga5 | 0.56 0.00 3.27 | -0.04 0.00 0.00 | 0.02 0.00 | 1.85 1.83", "O1 | 0.50 -3.11 -1.40 | 0.00 0.01 0.01 | 0.00 0.00 | -1.35 -1.35", "O2 | 0.50 3.11 -1.41 | 0.00 -0.01 0.01 | 0.00 0.00 | -1.35 -1.35", "O3 | 0.01 3.09 1.17 | 0.01 -0.02 -0.01 | 0.00 0.00 | -1.34 -1.34", "O4 | 0.01 -3.09 1.17 | 0.01 0.02 0.00 | 0.00 0.00 | -1.34 -1.34"]}, "curves_in_HSE06": {"columns": "x | Q in u½Å | the cell's energy in eV above its own minimum, of N_O–S_O(0) | of N_O–S_O(-1). Brackets mark a point that the curve leaves out, as one charge's electrons are changing their state there or before it, and a dash one that wasn't obtained.", "points": ["-2.21 | -4.89 | 2.601 | (5.502)", "-1.63 | -3.60 | 1.402 | 3.797", "-1.07 | -2.37 | 0.603 | 2.395", "-0.52 | -1.16 | 0.142 | 1.307", "0.00 | 0.00 | 0.000 | 0.568", "0.25 | 0.55 | 0.032 | 0.320", "0.50 | 1.11 | 0.128 | 0.143", "0.75 | 1.66 | 0.286 | 0.036", "1.00 | 2.21 | 0.505 | 0.000", "1.49 | 3.30 | 1.108 | 0.142", "2.02 | 4.46 | 1.964 | 0.603", "2.54 | 5.62 | (2.969) | 1.404", "3.09 | 6.84 | – | 2.606"]}, "host_crystal": {"primitive_cell_Å": ["0.0000 3.0398 0.0000", "-1.3888 0.0000 5.6410", "6.1283 -1.5199 0.0022"], "supercell_matrix": [[-2, -2, -1], [-4, 1, 0], [1, -1, -2]], "nearest_image_Å": 12.6, "means_over_directions_in_r²SCAN": {"optical_permittivity": 3.78, "static_permittivity": 11.0, "mean_longitudinal_optical_phonon_meV": 80}, "masses_of_one_band_and_valley_in_HSE06": {"electron": {"density_of_states": 0.27, "harmonic_mean": 0.27}, "hole": {"density_of_states": 3.7, "harmonic_mean": 3.6}}}, "notes_on_the_results": {"notes_with_values_in_HSE06_unless_they_name_another_method": ["This N_O–S_O(0) lies 0.62 eV above the lowest that was found at that charge, which lies on site 1 of O's 3 kinds (3 Ga at a mean 1.91 Å in the crystal) and site 3 of O's 3 kinds (3 Ga at a mean 1.87 Å in the crystal). The level between the two charges' lowest states, which needs a change of site, is at 2.47 eV from the valence band's edge.", "N_O–S_O(0) is never the lowest charge (a negative U), by at least 0.47 eV: +1 and -1 are equal at 2.94 eV from the valence band's edge, though their lowest states and its own aren't all on one kind of site."]}, "run_times": ["HSE06 relaxation and search for lower electronic states in our DFT code, 4 runs (170 atoms): 22 to 33 s each on one H100.", "HSE06 in our DFT code: both charges' relaxations, the points of both curves, and the searches for lower electronic states (170 atoms): 190 s on one H100.", "HSE06 relaxation of the perfect supercell, and band edges in the primitive cell, in our DFT code (170 atoms): 19 s on one H200.", "HSE06 electron–phonon couplings with the band edges in our DFT code (170 atoms): 159 s on one H100.", "DD-r²SCAN in our DFT code: both charges' relaxations, the points of both curves, and the searches for lower electronic states (170 atoms): 297 s on one H100.", "DD-r²SCAN relaxation of the perfect supercell, and band edges in the primitive cell, in our DFT code (170 atoms): 17 s on one H200.", "HISS in our DFT code: both charges' relaxations, the points of both curves, and the searches for lower electronic states (170 atoms): 339 s on one H100.", "HISS relaxation of the perfect supercell, and band edges in the primitive cell, in our DFT code (170 atoms): 51 s on one H200.", "r²SCAN in our DFT code: both charges' relaxations, the points of both curves, and the searches for lower electronic states (170 atoms): 729 s on 32 vCPUs (Intel Xeon 6975P-C).", "r²SCAN relaxation of the perfect supercell, and band edges in the primitive cell, in our DFT code (170 atoms): 20 s on 32 vCPUs (AMD EPYC)."]}